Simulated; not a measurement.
{"formula": "Ta3Fe8In", "space_group": "P3m1", "property": "relaxed structure and formation energy", "method": {"name": "r²SCAN", "program": "dft", "known_error": "On magnetic metals in our tests, it missed measured formation enthalpies by 0.08 eV per atom and volumes by 2% on average. Its competing phases and elements may have used any of our builds. Put on one zero, their energies agreed within 0.13 meV per atom in nine of ten, but about one magnetic run in fifty ended in another state."}, "notes": ["A learned potential took the relaxation's first steps, and DFT finished it. No distortion of lower symmetry was looked for, except any that an order of spins or orbitals brings, so the crystal may be unstable against one.", "The values with spin–orbit coupling rest on a further run, with no atom moved and the spins started along c. All the others leave it out.", "The hull is built from a list of measured and predicted phases of these elements, in the same method. Most of those were relaxed by a learned potential and then loosely by DFT, which in a few left the potential's cell as it was.", "In our tests the cohesive energies of 22 transition metals missed by 0.4 eV per atom on average, and a compound carries its elements' errors in proportion.", "The states at the Fermi level are averaged over about 0.1 eV.", "A label such as Ta1 counts that element's sites, in the structure's order.", "Our list of phases has no other structure of this formula, so none was compared.", "r²SCAN puts the magnetic metals Cr, Fe and Co too low in energy beside many of their compounds, so one that has been made can seem unstable, most of all where that element is among its competing phases. In our tests, the formation energies of CoSb, Co₂P, Zr₂Co, HfCo₂, FeGe, FeSi and Cr₃Si lay about 0.1 to 0.2 eV per atom above measured ones, but those of Pt's alloys with Cr or Fe (CrPt₃, FePt, FePt₃ and Fe₃Pt) lay about as far below.", "r²SCAN can give a metal moments that are too large, or that the real one lacks, and can choose the wrong order."], "values": {"formation_energy_eV_per_atom": -0.04, "energy_above_hull_meV_per_atom": 23, "cohesive_energy_eV_per_atom": 5.34, "band_gap_eV": 0.0, "states_at_fermi_level_per_eV_per_atom": 0.64, "unenhanced_sommerfeld_coefficient_mJ_per_K2_per_mol_of_atoms": 1.51, "density_g_per_cm3": 11.22, "volume_Å3_per_atom": 13.62, "magnetic_order": "ferrimagnetic", "kind_of_order_is_decided_in_this_method": true, "net_moment_μB_per_formula_unit": 16.16, "formation_energy_with_spin_orbit_eV_per_atom": -0.043, "band_gap_with_spin_orbit_eV": 0.0, "states_at_fermi_level_with_spin_orbit_per_eV_per_atom": 0.65, "dimensions_of_bonding": 3, "is_polar": true, "nearest_neighbours_Å": {"Fe–Fe": 2.4, "Ta–Fe": 2.79, "Fe–In": 2.86}, "neighbours": {"Ta1": "12 Fe (3 at 2.86, 6 at 2.87 and 3 at 2.88 Å), 3 In at 2.99 Å and 1 Ta at 2.99 Å", "Ta2": "12 Fe (3 at 2.80 and 9 at 2.85 Å) and 4 Ta (3 at 2.97 and 1 at 2.99 Å)", "Ta3": "12 Fe (3 at 2.79, 6 at 2.85 and 3 at 2.86 Å), 3 Ta at 2.97 Å and 1 In at 3.01 Å", "Fe1": "6 Fe at 2.42 Å and 6 Ta (3 at 2.85 and 3 at 2.86 Å) [icosahedron]", "Fe2": "6 Fe at 2.47 Å, 3 In at 2.86 Å and 3 Ta at 2.86 Å [icosahedron]", "Fe3": "6 Fe (2 at 2.40, 1 at 2.42 and 3 at 2.47 Å), 5 Ta (1 at 2.79, 2 at 2.85 and 2 at 2.87 Å) and 1 In at 2.86 Å [icosahedron]", "Fe4": "6 Fe at 2.41 to 2.47 Å, 4 Ta (1 at 2.80, 2 at 2.85 and 1 at 2.88 Å) and 2 In at 2.88 Å [icosahedron]", "In": "12 Fe (6 at 2.86 and 6 at 2.88 Å) and 4 Ta (3 at 2.99 and 1 at 3.01 Å)"}, "lowest_mixture_of_other_formulas": [{"formula": "TaFe2", "space_group": "P6_3/mmc", "share_of_atoms": 0.583, "formation_energy_eV_per_atom": -0.083, "structure_is_from": "the Materials Project"}, {"formula": "TaFe5", "space_group": "F-43m", "share_of_atoms": 0.333, "formation_energy_eV_per_atom": -0.043, "structure_is_from": "Alexandria"}, {"formula": "In", "share_of_atoms": 0.083}], "energy_above_that_mixture_meV_per_atom": 23}, "structure": {"cell": {"a": 4.878, "c": 7.935}, "sites": [["Ta", "1a", 0, 0, 0], ["Ta", "1a", 0, 0, 0.3765], ["Ta", "1b", "1/3", "2/3", 0.4952], ["Fe", "1c", "2/3", "1/3", 0.4353], ["Fe", "1c", "2/3", "1/3", 0.9362], ["Fe", "3d", 0.4976, 0.5024, 0.1898], ["Fe", "3d", 0.8351, 0.1649, 0.6821], ["In", "1b", "1/3", "2/3", 0.8745]], "relaxed_in": "r²SCAN", "before_relaxation": {"source": "a calculated one, made by putting other elements into a structure from the Materials Project or the Crystallography Open Database and relaxing it with the learned potential PET-OMat", "space_group": "P3m1", "cell": {"a": 4.811, "c": 7.918}, "sites": [["Ta", "1a", 0, 0, 0], ["Ta", "1a", 0, 0, 0.3691], ["Ta", "1b", "1/3", "2/3", 0.501], ["Fe", "1c", "2/3", "1/3", 0.4315], ["Fe", "1c", "2/3", "1/3", 0.9375], ["Fe", "3d", 0.4975, 0.5025, 0.1893], ["Fe", "3d", 0.8352, 0.1648, 0.6798], ["In", "1b", "1/3", "2/3", 0.8742]]}}, "notes_on_the_results": {"notes": ["The formation energy is relative to bcc Ta, ferromagnetic bcc Fe and tetragonal In."]}, "run_times": {"relaxation_and_ground_state": ["The learned potential PET-OMat, first guess at the structure, which DFT may not use (12 atoms): 10 s on 4 vCPUs (AMD EPYC).", "r²SCAN single point, 3 runs (12 atoms, spin-polarised): from 45 s (75 k-points) to 84 s (240 k-points, light settings) on 4 vCPUs (AMD EPYC), summing to 3.4 min.", "r²SCAN relaxation, 4 runs (spin-polarised): from 25 s (12 atoms, 288 k-points, 6 steps) to 39 s (24 atoms, 144 k-points, 6 steps) on 16 vCPUs (AMD EPYC), summing to 2.0 min.", "r²SCAN single point, 14 runs (12 atoms, light settings): from 18 s (243 k-points) to 38 s (240 k-points, spin-polarised) on 4 vCPUs (AMD EPYC), summing to 6.8 min.", "r²SCAN single point, 14 runs (spin-polarised): from 14 s (24 atoms, 144 k-points, light settings) to 56 s (24 atoms, 400 k-points) on 16 vCPUs (AMD EPYC), summing to 5.6 min.", "r²SCAN single point with band energies (12 atoms, 800 k-points, bands at 190 k-points, spin-polarised): 55 s on 16 vCPUs (AMD EPYC).", "r²SCAN single point with density of states (12 atoms, 144 k-points, 1,152-point k-mesh for the density of states, spin-polarised): 27 s on 16 vCPUs (AMD EPYC).", "r²SCAN+SOC single point with density of states (12 atoms, 144 k-points, 1,152-point k-mesh for the density of states): 57 s on 16 vCPUs (AMD EPYC).", "Together these used 3.3 vCPU-hours."]}}